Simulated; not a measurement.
{"formula": "CsPuSeF2", "space_group": "Cmcm", "property": "orbital make-up of the electronic states", "method": {"name": "r²SCAN+rVV10, with Löwdin's projections of the states", "program": "our DFT code", "known_error": "In our tests on 61 crystals, our DFT code and VASP agreed within 0.05 eV on a centre and 1 point on a share nine times in ten, but another choice of orbitals often changes a share by 10 to 60% of itself, and typically moves a centre by 0.1 eV, or by 0.3 for an early metal's d and 0.7 for a metal's p."}, "notes": ["Our DFT code projects the states on free atoms' orbitals, made orthogonal by Löwdin's method, and our own script averages over energy, so counts and shares are approximate.", "A shell's centre is the mean energy of the middle 80% of its filled states, over all its element's atoms, and its marks are the means around their 10% and 90% points. Its count includes its share of the bonds, so a formally empty shell has one too.", "What a shell has below the lowest energy that is counted, as in the 2s bands of N, O and F, is left out, so its count can be short.", "Energies are from the Fermi level, and states are counted down to −12 eV, or −17 for Cs 5p. A shell may have gaps between its marks, so its centre is a mean and needn't be a level. Weight in a distant band can pull a mark far out, and the centre too.", "In reality the 5f states of Pu are much changed by spin–orbit coupling and by correlation, which are left out, so their figures are only a rough guide.", "Densities of states are of both spins, and are converged to about 5%, except beside narrow peaks and in dips. Those at the Fermi level are averaged over about 0.1 eV, so beside a steep edge they take in its tail.", "The empty d shell of Cs isn't projected on, though those of Ca, Sr and Ba are. So the other atoms' figures take in part of that weight, and can read up to about a fifth higher than they would beside one of those three.", "The rest of the states lies in shells that aren't named, such as most elements' outer s, or in no orbital, as between the atoms. Most metals' empty p shells aren't projected on, so their neighbours' counts and shares take in part of that weight.", "The d shell of Pu is wide enough to take in part of the neighbours' states, so its weight in the filled states and at the Fermi level can be too high.", "These states are calculated without spin–orbit coupling, which would split Cs 5p and Se 4p.", "The remaining notes are on the crystal's structure and ground state.", "A partly filled 5f shell has several states in r²SCAN, and a calculation can end in one that is up to 0.1 eV per atom above the lowest, with another gap and another ranking of the magnetic orders.", "r²SCAN+rVV10 can give a metal moments that are too large, or that the real one lacks, and can choose the wrong order."], "caution": "The crystal's structure or ground state is in some doubt; see the notes after the results.", "values": {"filled_shells": {"Cs 5p": {"electrons_per_atom": 5.9, "centre_eV": -8.75, "lower_mark_eV": -9.1, "upper_mark_eV": -7.3}, "Pu 6d": {"electrons_per_atom": 1.4, "centre_eV": -4.14, "lower_mark_eV": -6.5, "upper_mark_eV": -1.6}, "Pu 5f": {"electrons_per_atom": 5.2, "centre_eV": -1.23, "lower_mark_eV": -3.2, "upper_mark_eV": -0.5}, "Se 4p": {"electrons_per_atom": 4.5, "centre_eV": -3.08, "lower_mark_eV": -4.3, "upper_mark_eV": -2.4}, "F 2p": {"electrons_per_atom": 5.6, "centre_eV": -5.6, "lower_mark_eV": -6.7, "upper_mark_eV": -5.1}}, "states_at_the_fermi_level_per_eV_per_atom": 0.032, "mean_states_per_eV_per_atom_in_ranges_from_the_fermi_level": {"−1.5 to 0 eV": 0.53, "−0.3 to 0 eV": 0.062, "0 to 0.3 eV": 0.55, "0 to 1.5 eV": 0.31}, "shares_at_the_fermi_level_percent": {"Pu 5f": 81, "Pu 6d": 12, "Se 4p": 6, "the rest": 1}, "states_at_the_fermi_level_per_eV_per_atom_of_its_element": {"Pu 6d": 0.019, "Pu 5f": 0.13, "Se 4p": 0.009, "F 2p": 0.0}}, "structure": {"cell": {"a": 4.162, "b": 14.712, "c": 8.271}, "sites": [["Cs", "4c", 0, 0.2636, 0.25], ["Pu", "4a", 0, 0, 0], ["Se", "4c", 0, 0.5279, 0.25], ["F", "8f", 0, 0.147, 0.5453]], "relaxed_in": "r²SCAN+rVV10", "starting_structure": "a calculated one from the Alexandria database"}, "ground_state": {"method": "r²SCAN+rVV10", "program": "our DFT code", "energy_above_hull_meV_per_atom": 51, "magnetic_order": "ferromagnetic", "kind_of_order_is_decided_in_this_method": false}, "notes_on_the_results": {"notes": ["Within 1.5 eV of the Fermi level the density of states, per eV and atom and averaged over about 0.1 eV, is highest (1.24) at −1.30 eV. It stays above half of that from −1.68 to −1.18 eV, which reaches beyond those 1.5 eV. Unaveraged, it is under 0.002, as in a gap or a very light band, from about −1.13 to −0.82 eV.", "The remaining notes are on the crystal's structure and ground state.", "The ground state's moments on plutonium are the spins alone, without the orbital moments that spin–orbit coupling brings. The real moments on plutonium, and their order, may be quite different, or they may vanish.", "The magnetic order is undecided, since the lowest states are too close to rank with confidence.", "The magnetic order is in doubt, since the runs that ranked the orders may have filled the orbitals differently.", "r²SCAN puts the filled 5f levels of plutonium too high and the empty ones too low, which can close a gap, and then makes its magnetic order unreliable. Such salts are usually insulators, so the real crystal may well have a gap."]}, "run_times": {"this_property": ["Our DFT code, r²SCAN+rVV10 single point with density of states (10 atoms, 160 k-points, 5,832-point k-mesh for the density of states, spin-polarised): 8.6 min on 16 vCPUs (Intel Xeon)."]}}